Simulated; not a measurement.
{"formula": "Y3Co7Ni2", "space_group": "R-3m", "property": "electric field gradients and quadrupole couplings", "method": {"name": "r²SCAN", "program": "our DFT code", "known_error": "In our tests on 74 crystals, none a known magnet or with a U, 83 quadrupole couplings lay typically 10% from the measured ones, but small ones can be far off, and in four salts with nearly degenerate d orbitals Fe's Mössbauer splittings were mostly 1.6 to 3 times too large."}, "notes": ["The gradients are for atoms at rest. Vzz is the tensor's principal value of largest size. A coupling is the size of eQVzz/h, for the isotope's tabulated quadrupole moment Q (Stone, IAEA, INDC(NDS)-0833, 2021). A site's number counts its element's sites in the structure's order.", "The gradient at Ni is less sure than the known error says. In our repeats of gradients over 0.3 × 10²¹ V/m² that passed our other checks, our DFT code's and VASP's sizes differed by over a quarter at 17 of 48 sites of Ni and 12 of 44 of Ir, against 4% of all others.", "The gradients are those of the magnetic state, whose order, uneven filling of the orbitals or slight distortion can give a site a gradient or an asymmetry that the structure's symmetry forbids. Where it makes a site's atoms differ, the largest is given. An NQR line leaves out the hyperfine field of that order, which would split it.", "The remaining notes are on the crystal's structure and ground state.", "r²SCAN puts the magnetic metals Cr, Fe and Co too low in energy beside many of their compounds, so one that has been made can seem unstable, most of all where that element is among its competing phases.", "r²SCAN can give a metal moments that are too large, or that the real one lacks, and can choose the wrong order."], "caution": "Some of these results are doubtful; see the notes after them.", "structure": {"cell": {"a": 4.929, "c": 24.78}, "sites": [["Y", "3a", 0, 0, 0], ["Y", "6c", 0, 0, 0.14], ["Co", "3b", 0, 0, 0.5], ["Co", "18h", 0.1692, 0.8308, 0.2524], ["Ni", "6c", 0, 0, 0.3316]], "relaxed_in": "r²SCAN", "starting_structure": "a calculated one from the Open Quantum Materials Database"}, "values": {"sites": {"Y1": {"Vzz_1e21_V_per_m2": 6.39, "asymmetry": 0.0}, "Y2": {"Vzz_1e21_V_per_m2": -0.61, "asymmetry": 0.0}, "Co1": {"Vzz_1e21_V_per_m2": -2.52, "asymmetry": 0.0, "Vzz_axis": "along c", "isotope": "59Co", "quadrupole_coupling_size_MHz": 25.6, "highest_NQR_line_MHz": 5.49}, "Co2": {"Vzz_1e21_V_per_m2": -2.56, "asymmetry": 0.9, "Vzz_axis": "at 30° to its shortest bond (to Co)", "isotope": "59Co", "quadrupole_coupling_size_MHz": 26.0, "highest_NQR_line_MHz": 5.08}, "Ni": {"Vzz_1e21_V_per_m2": 0.02}}}, "ground_state": {"method": "r²SCAN", "program": "our DFT code", "energy_above_hull_meV_per_atom": 53, "magnetic_order": "ferromagnetic", "kind_of_order_is_decided_in_this_method": false}, "notes_on_the_results": {"notes": ["By Löwdin's projections, Co1's d orbitals hold 7.80 electrons, and dxy + dx²−y² − (dxz + dyz)/2 − dz² is +0.17, with z along the axis of Vzz; Co2's d orbitals hold 7.78 electrons, and dxy + dx²−y² − (dxz + dyz)/2 − dz² is +0.09, with z along the axis of Vzz. These counts move charge from anions to cations, so they compare only between sites with like neighbours, and to about 0.03 electron. A positive imbalance makes Vzz more positive, but uneven p orbitals, which aren't counted, often outweigh it.", "At Y1, Y2 and Ni, a coarser mesh of k-points may change the gradient by up to a quarter, or by 0.04 × 10²¹ V/m² where it is small.", "At Ni the asymmetry comes out as 0.00, and 61Ni's coupling and highest NQR line as 0.059 and 0.03 MHz. Only Vzz is given as a value, and it shows only that the gradient is near zero, since in a metal so small a one may be mostly the k-mesh's noise.", "Where the asymmetry is near 1, Vzz's sign and axis say little.", "The remaining notes are on the crystal's structure and ground state.", "The magnetic order is undecided, since the lowest states are too close to rank with confidence."]}, "run_times": {"this_property": ["Our DFT code, r²SCAN single point with electric field gradients, 2 runs (12 atoms, spin-polarised): 28 s (500 k-points) and 41 s (1,323 k-points) on 16 vCPUs (AMD EPYC).", "Our DFT code, r²SCAN single point (12 atoms, 512 k-points, spin-polarised): 44 s on 16 vCPUs (AMD EPYC).", "Together these used 30 vCPU-minutes."]}}